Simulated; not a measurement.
{"series": "The hops that limit the travel of guests with a vacancy of N in zinc-blende BN, at the charge +1", "what_changes": "the guest", "about": "These values are gathered from the members' own records, and the series may have further members that aren't given here. A pair of members is compared in the methods that have both. The methods disagree on it if two put it in opposite orders, each by more than any stated margin, and it's otherwise too close to tell if one is within that margin. Signs are counted likewise. A percentage is null where the mean size is within the margin. Agreement between methods doesn't show that they're right.", "quantities": [{"quantity": "the migration volume, in Å³", "methods_and_checks": ["Plane-wave PAW DFT, from supercells' stresses, with each method on its own lattice. This kind missed its check against measurements. The main methods missed five measured migration volumes, all small, by 93% of their mean size on average. Only one was in a host with a gap, germanium, where r²SCAN has the right sign but over twice the size. No saddle's anisotropy was checked. A migration volume can depend on the supercell's size, mostly in oxides and Ge. In r²SCAN a larger supercell changed 13 of 77 migration volumes by over 10% and 0.5 Å³, with a median of 19% among those. Ten of them were among the 32 in oxides, and two among the five in Ge."], "members": [{"member": "As on a site of N paired with a vacancy of N", "note": "The atom that moves most is N.", "r²SCAN": 3.9, "HSE06": 3.6, "PBEsol": 3.6}, {"member": "P on a site of N paired with a vacancy of N", "note": "The atom that moves most is N.", "r²SCAN": 3.7, "HSE06": 3.5, "PBEsol": 3.5}], "agreement": {"margin": 0.7, "all methods": {"on_each_member's_sign": {"agree": 2, "disagree": 0}, "on_each_pair's_order": {"agree": 0, "disagree": 0, "too_close_to_tell": 1}}, "HSE06 against r²SCAN": {"on_each_member's_sign": {"agree": 2, "disagree": 0}, "on_each_pair's_order": {"agree": 0, "disagree": 0, "too_close_to_tell": 1}, "mean_difference": -0.25, "mean_absolute_difference_as_percent_of_the_mean_size": 6.6, "mean_absolute_difference_in_changes_between_members_as_percent_of_their_mean_size": null}, "PBEsol against r²SCAN": {"on_each_member's_sign": {"agree": 2, "disagree": 0}, "on_each_pair's_order": {"agree": 0, "disagree": 0, "too_close_to_tell": 1}, "mean_difference": -0.25, "mean_absolute_difference_as_percent_of_the_mean_size": 6.6, "mean_absolute_difference_in_changes_between_members_as_percent_of_their_mean_size": null}}}]}